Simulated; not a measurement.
{"formula": "SrTiO3", "space_group": "P4mm", "property": "refractive index and optical absorption", "method": {"name": "r²SCAN by independent particles, moved to HSE06's gap, without excitons, local fields, phonons or spin–orbit coupling", "program": "dft", "known_error": "In our tests on 54 crystals with direct gaps over 1.2 eV, it missed the refractive index measured below the gap by 3% on average, while Abbe numbers were about a quarter too high, and absorption near the edge was often only half the measured."}, "notes": ["The onsets share the error of HSE06's gap. In our tests on 25 oxides of early transition metals to which it gave 2 to 4 eV, HSE06 missed the measured gap, mostly an edge of absorption, by 0.4 eV on average, and was usually too wide.", "The remaining notes are on the crystal's structure and ground state.", "The gap in r²SCAN is typically 20 to 30% too narrow, by our tests."], "structure": {"cell": {"a": 3.904, "c": 3.922}, "sites": [["Sr", "1a", 0, 0, 0], ["Ti", "1b", 0.5, 0.5, 0.4965], ["O", "1b", 0.5, 0.5, 0.0161], ["O", "2c", 0.5, 0, 0.516]], "relaxed_in": "r²SCAN", "starting_structure": "a calculated one from the Open Quantum Materials Database"}, "values": {"refractive_index_at_long_wavelengths": 2.21, "electronic_permittivity": 4.9, "refractive_index_at_589_nm": 2.3, "refractive_index_at_589_nm_by_polarisation": {"across c": 2.3, "along c": 2.29}, "birefringence_at_long_wavelengths": 0.013, "birefringence_at_589_nm": 0.019, "abbe_number": 19, "onset_of_direct_absorption_at_1_per_μm_eV": 3.84, "onset_above_band_gap_eV": 0.49, "onset_of_direct_absorption_at_10_per_μm_eV": 4.16, "direct_absorption_at_589_nm_per_μm": 0, "efficiency_of_an_ideal_solar_cell_0.5_μm_thick_by_direct_absorption_percent": 0.2}, "measured": ["The measured electronic permittivity is 5.1, for light of 0.9 eV, at 300 K, by ellipsometry, on a single crystal, for the crystal whose published structure has space group Pm-3m (Rössle et al., arXiv:1309.1245, 2013).", "The measured refractive index is 2.264, for light of 2,000 nm, by minimum deviation in a prism, on a single crystal, for the crystal whose published structure has space group Pm-3m (Bond, Journal of Applied Physics, 1965).", "An index that is measured with visible or near-infrared light lies above its long-wavelength limit, and the more so the nearer the light is to the gap.", "Measured on SrTiO3 (Pm-3m): electronic permittivity 6.1 (refractive index squared).", "Measured on SrTiO3 (perovskite, Pm-3m): electronic permittivity 5.2.", "Measured on SrTiO3 (Pm-3m): refractive index 2.409 (single crystal, at 589 nm, Verneuil boule).", "Measured on SrTiO3 (cubic perovskite, Pm-3m): refractive index 2.38 (single crystal, n0).", "Measured on SrTiO3 (Pm-3m): refractive index 2.49.", "Measured on SrTiO3 (Pm-3m): refractive index 2.409 (single crystal, at 589 nm).", "Measured on SrTiO3 (cubic, Pm-3m): refractive index 2.409 (at 589 nm, synthetic).", "Measured on SrTiO3 (cubic, Pm-3m): refractive index 2.4082 (at 589 nm).", "Measured on SrTiO3 (cubic, Pm-3m): refractive index 2.41 (mean index).", "Measured on SrTiO3 (phase not stated): size of the birefringence 0.0024 (single crystal, fully 18O-substituted, approximate low-temperature maximum, under 1.40 kV/cm along [110], rotating analyzer).", "Measured on SrTiO3 (phase not stated): size of the birefringence 0.001 (single crystal, 99% 18O-substituted, ferroelectric, approximate low-temperature maximum, zero field, rotating analyzer)."], "ground_state": {"method": "r²SCAN", "program": "dft", "energy_above_hull_meV_per_atom": 0, "magnetic_order": "none"}, "notes_on_the_results": {"notes": ["Every transition is moved up by 1.09 eV, which makes the least direct gap 3.81 eV, as in HSE06. The band gap in HSE06 is 3.36 eV, and without phonons nothing is absorbed between the two.", "The transition across r²SCAN's least direct gap, at Γ, is allowed: its Kane energy 2|p|²/m is 1.30 eV, as a mean over polarisations (2.0 across c and 0.00 along c). That is summed over the 3 transitions within about 0.03 eV of the lowest. Another strong transition lies only 0.12 eV higher, and isn't counted.", "Some polarisation reaches 1 per μm at 3.83 eV, and at 3.93 eV all of them do, a spread of 0.10 eV. By axis, it is first reached at 3.83 eV across c and 3.93 eV along c.", "Up to 11 eV, the mean ε₂, smoothed, has peaks of 9.0 at 5.9 eV and 4.6 at 9.1 eV."]}, "run_times": {"this_property": ["HSE06 single point with band energies (5 atoms, 128 k-points, bands at 2 k-points): 9 s on 16 vCPUs (AMD EPYC).", "r²SCAN single point with independent-particle optics, 2 runs (5 atoms, 250 k-points): 4 s (1 k-point for the optics, 19 empty bands) and 12 s (25 empty bands) on 4 vCPUs (AMD EPYC).", "Together these used 3.5 vCPU-minutes."]}}